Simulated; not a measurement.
{"formula": "AgAuF5", "space_group": "C2/c", "property": "a calculation that gave no result", "of": {"calculation": "a fit to the energies of spin orders", "settings": {"transition": "Néel"}}, "method": {"name": "a fit to the energies of spin orders, for the crystal as relaxed in r²SCAN+rVV10", "program": "The DFT code for the ground state"}, "notes": ["The remaining notes are on the crystal's structure and ground state.", "Without a U, the gap in r²SCAN+rVV10 of a compound with moments on an open d shell can be several times too narrow.", "r²SCAN+rVV10 can choose the wrong magnetic order, or give one to a crystal that really has none."], "caution": "Some of these results are doubtful; see the notes after them.", "structure": {"cell": {"a": 6.434, "b": 7.357, "c": 7.851, "beta": 90.61}, "sites": [["Ag", "4a", 0, 0, 0], ["Au", "4e", 0, 0.4303, 0.25], ["F", "4e", 0, 0.9179, 0.25], ["F", "8f", 0.1362, 0.2423, 0.3814], ["F", "8f", 0.1432, 0.395, 0.8935]], "relaxed_in": "r²SCAN+rVV10", "starting_structure": "a calculated one from the Alexandria database"}, "ground_state": {"method": "r²SCAN+rVV10", "program": "dft", "energy_above_hull_meV_per_atom": 37, "magnetic_order": "antiferromagnetic"}, "notes_on_the_results": {"notes": ["Those differ slightly, which adds to the error of any difference between the runs, and can by itself fail a check.", "The calculation in r²SCAN+rVV10 gave no ordering temperature. The couplings were to be fitted to the energies of collinear orders. 16 runs were made, in cells of up to 28 atoms, of which 10 are left out, for moments that changed their sizes or directions. The k-meshes have 48 to 100 points. That leaves too few to fix the couplings, so there are no values. Spins that turn over or change size with their order don't follow a Heisenberg model.", "The remaining notes are on the crystal's structure and ground state.", "Another structure of this formula, one built by analogy with a form of CuAuF₅, in space group P-1, lies 30 meV per atom below the crystal."]}, "run_times": {"this_calculation": ["r²SCAN+rVV10 single point, 20 runs (spin-polarised): from 7 s (14 atoms, 100 k-points) to 40 s (28 atoms, 54 k-points) on 16 vCPUs (AMD EPYC), summing to 6.5 min.", "r²SCAN+rVV10 single point, 4 runs (28 atoms, 54 k-points, spin-polarised): 54 to 74 s each on 16 vCPUs (AMD EPYC), summing to 4.3 min.", "Together these used 2.9 vCPU-hours."]}}